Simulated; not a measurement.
{"film": "amorphous Sn–Zn oxide (Sn:Zn = 1:1)", "defect": "an oxygen vacancy", "series": "Oxygen vacancies in amorphous Sn–Zn oxide (Sn:Zn = 1:1), from site to site", "method": "Plane-wave PAW DFT in our DFT code, at the one k-point (¼, ¼, ¼) and at the film's own fixed lattice. r²SCAN found the structures, with the middle of a smooth cutoff at 330 eV in the searches and then at 540 eV. HSE06, DD-PBE0 and HISS are single points at those structures, at 510 eV. DD-PBE0 has 1/ε∞ = 0.263 of exact exchange, by the film's calculated ε∞, and HISS is a double range-separated hybrid. An even number of electrons was relaxed without spin, and then tested for a lower magnetic state in r²SCAN, but in the hybrids only at saddles with a narrow gap. \"HSE06, relaxed\" is no single point, but has each structure converged again in HSE06. At each charge DFT relaxed starting structures about the site, and for a full shell that stayed there a learned potential proposed more. The lowest form at the site was taken, which needn't be the lowest in the cell. Where hops were searched, it then settled, step by step, into any lower minimum that it reaches with its electrons kept, either over less than 0.2 eV or, if that minimum is no hop away, by a way no higher than its lowest hop. Values are for the settled form unless they say otherwise. A vacancy lies at that O site of the perfect film which is left over when all O are matched to those by the least movement, so it can move while trapped electrons stay on some of the same metals. An ionised one often settles at another site, and its main level then includes that move. Annealing, which wasn't done, would let an ionised one find lower sites and the glass close up further about it, and so raise its levels. Where no other start held two electrons, some moved metals or an O by 1 to 3 Å to make room for them, and how fast such a form arises is unknown. A formation energy has the Fermi level at the conduction edge, counts O from ½O₂ and H from ½H₂ at rest, and has Kumagai and Oba's correction for a charge's images. A level (q/q′) is the Fermi level at which those charges tie. Levels are counted from the same method's conduction edge in the perfect cell, with its atoms at rest, so a negative one is in the gap and a positive one in the band. That edge is at Γ, from a 2×2×2 mesh. Electrons that spread over more than a quarter of the atoms are the band's, and give no value. Atoms' shares and charges, lengths and harmonic wavenumbers are r²SCAN's. A free energy adds the ideal gas and three modes for each atom that comes or goes, and no other change in the film's vibrations or edges. To see whether the glass itself had relaxed, each full shell's form was undone, with any missing O put back in the best of up to 25 holes. A form one hop away wasn't, and may include such a gain. It's the end of one of the lowest few hops, and others may end lower. A metal counts as bonded to O and to H within 2.6 and 2.35 Å for Sn and 2.5 and 2.25 Å for Zn. A bond to O is broken or made if it passes that by 0.15 Å on both sides. Coordinates are in Å from the O, the vacant site, the H or the middle of two H.", "film's_making": "The film is modelled by 6 cubic and periodic cells of 155 atoms, with no surface and no hydrogen of their own. They're fully oxidised (Sn at +4, Zn at +2), so no cation dopes them, and they have no carriers. A learned potential cooled each from a melt, at 30 K/ps from 1,900 to 700 K, at no pressure. Its cations began mixed at random, and cells so small can't show whether they would separate. r²SCAN relaxed the cells to zero pressure, though a cube keeps a shear stress, mostly of 1 to 2 GPa, and aged them: it put a vacancy (neutral, and +2) or a proton at each O, or a hydride beside each metal atom, relaxed, undid that and relaxed again, and kept forms that were over 0.04 eV lower with no O–O or metal–metal bond. A wider search can still find lower ones. A sputtered or ALD film isn't made so, and its structure may differ.", "known_errors": "A random sample of defects was repeated, across some tens of amorphous oxides of In or Sn with various other cations. At the same structures, 34 r²SCAN levels differed in VASP by 0.03 eV, and 70 formation energies by 0.05 (root mean squares; 2 and 4% of the gap). From each method's conduction edge, 136 levels lay on average 0.53 eV higher in r²SCAN than in the RPA with G₀W₀'s edge, and 0.38 higher in HSE06 (20 and 14% of G₀W₀'s gap). DD-PBE0's and HISS's differed from the RPA's by 2 and 4% of it (root mean squares), though their gaps are 19 and 23% wider. None of those was a one-electron level, or that of a hydroxyl's own search. The following tests are of the same methods in amorphous In–Ga–Zn oxides, and not in this film. At 34 sites r²SCAN's search was repeated with twice the effort and another seed. Of their 60 forms, 49 kept their energy within 0.05 eV. Seven came out lower, by up to 0.4 eV (about 30% of r²SCAN's gap), and four higher, by up to 0.75. Forms in five compositions were relaxed again in cells eight times as large, in r²SCAN at the lower cutoff and with no new search. Some bare vacancies then gave their electrons to the band, and fell by 0.4 to 1.5 eV (30% of r²SCAN's gap or more), so the small cell can hold forms that a film wouldn't. They were all three neutral ones whose filled level lay within 0.3 eV of the conduction edge, three of 13 from there to 0.7, and seven of nine at +1 within 0.6, but none of 13 deeper forms. With electrons kept at the defect, 39 levels moved by 0.05 eV (root mean square; 4% of that gap), and 81 formation energies by 0.06, but 20 others, in which more than five atoms move over 0.5 Å, by 0.18 (15%). Where the ionised vacancy barely stays at its site, how far it settles depends on the search. ", "lab_check": "Nothing that this method gives for defects in this film has been checked against measurements. Against six measured amorphous oxides with Sn or Mg, HSE06's gaps were on average 31% too narrow, and HISS's and DD-PBE0's 12 and 15% off (root mean squares). What follows is of the same method in oxides of In, Ga and Zn alone. We found no measured thermodynamic level or formation energy of this defect in an amorphous film, so those and their trends with composition are unchecked. In crystalline ZnO, each method makes the vacancy deep, with no stable +1 charge, as is observed. Its filled level's depth there was 32% (1.0 eV) less than its absorption peak's energy in HSE06, which misses our bar of 0.8 eV, and 9 to 11% less in DD-PBE0 and HISS. With no bar set, 53 neutral vacancies' filled levels in amorphous InGaZnO₄ were compared with the mean optical depths of states in two sorts of transistor, which were put down to vacancies only by comparison with DFT. On average HSE06's were 17 and 31% too shallow, DD-PBE0's 36 and 13% too deep, and HISS's within 15%. HSE06's gap of amorphous InGaZnO₄ is 21% under measured ones, and DD-PBE0's and HISS's are 8 to 9% over.", "cell": {"atoms": "Sn31 Zn31 O93", "side_Å": 12.5, "film's_density_g/cm³": 6.2}, "site": "cell 1, site 131 (Sn2Zn), an O that was chosen at random, apart from its cell's others", "that_O_in_the_perfect_film": {"its_metals_(and_how_many_O_each_has)": "Zn at 1.95 Å (4 O), Sn at 2.08 Å (6 O), Sn at 2.09 Å (6 O)", "Bader_charge_e": -1.3, "electron's_potential_energy_over_the_mean_at_O_eV": -0.22, "atoms_within_3.5_Å_xyz": "O 0.00 0.00 0.00; Zn 0.64 0.76 1.68; Sn -1.32 0.96 -1.28; Sn 0.51 -2.03 0.00; O 0.71 -1.80 2.03; Zn -2.46 0.50 1.71; O -2.38 -0.74 -1.74; O -1.35 -2.76 0.17; O -2.55 1.82 0.30; O -0.27 0.72 -3.07; O 0.32 -2.50 -1.96; O -0.64 2.86 -1.30; O 0.73 2.77 1.48; O 2.53 -2.01 -0.25; O -1.07 1.10 2.89; O 2.70 0.21 -2.09"}, "cell's_gap_eV": {"r²SCAN": 1.24, "HSE06": 2.35, "DD-PBE0": 3.18, "HISS": 3.27, "HSE06, relaxed": 2.45}, "calculated_static_permittivity_in_the_correction": 13.5, "charges": [{"charge": "+2", "starting_structures": "29, of which 6 went to another place or bonding", "film's_change": {"furthest_move": "Zn by 0.58 Å", "move_over_0.5_Å": "1 Zn and 1 Sn", "bonds_broken": "1 Zn–O", "bonds_made": "2 Zn–O"}, "atoms_within_3.5_Å_xyz": "Zn 0.59 0.50 2.18; Sn -1.50 1.22 -1.45; O 0.66 -1.61 1.91; Sn 0.61 -2.54 0.08; O -1.38 -2.62 0.14; O -2.39 -0.56 -1.71; O 0.78 2.51 1.57; O -0.26 0.74 -3.01; O 0.33 -2.48 -1.92; Zn -2.66 0.52 1.68; O -2.62 1.86 0.25; O -1.19 1.03 2.86; O 2.62 0.23 -2.03; O -0.67 2.99 -1.31; O 2.57 -2.16 -0.25; Zn -1.63 -2.36 -1.87", "formation_energy_eV": {"r²SCAN": 4.49, "HSE06": 4.69, "DD-PBE0": 5.44, "HISS": 5.83, "HSE06, relaxed": 4.8}, "of_which_the_images'_correction_in_r²SCAN_eV": 0.41, "a_lower_form_one_hop_away": {"hop": "the vacancy moves", "barrier_in_r²SCAN_eV": 0.52, "formation_energy_eV": {"r²SCAN": 2.47, "HSE06": 2.59, "DD-PBE0": 3.33, "HISS": 3.61, "HSE06, relaxed": 2.7}}}, {"charge": "+1", "starting_structures": "4", "trapped_electrons": {"of_the_highest_filled_level": "Sn with 5 O has 26% (and gains 0.53 e), Zn with 4 O has 7% (and gains 0.06 e)", "closest_of_those_metals": "Sn–Zn at 3.84 Å, against 3.56 in the perfect film"}, "film's_change": {"furthest_move": "Zn by 0.46 Å", "bonds_made": "1 Zn–O"}, "trapped_electrons'_Kohn–Sham_level_eV": {"r²SCAN": -0.4, "HSE06": -0.88, "DD-PBE0": -1.62, "HISS": -1.41, "HSE06, relaxed": -0.95}, "formation_energy_eV": {"r²SCAN": 4.45, "HSE06": 4.51, "DD-PBE0": 4.91, "HISS": 5.3, "HSE06, relaxed": 4.57}, "of_which_the_images'_correction_in_r²SCAN_eV": 0.11}, {"charge": "0", "starting_structures": "36", "trapped_electrons": {"of_the_highest_filled_level": "Sn with 4 O has 16% (and gains 0.88 e), Sn with 5 O has 7% (and gains 0.38 e)", "closest_of_those_metals": "Sn–Sn at 3.20 Å, against 3.73 in the perfect film"}, "film's_change": {"furthest_move": "Sn by 0.58 Å", "move_over_0.5_Å": "1 Sn", "bonds_made": "1 Zn–O"}, "atoms_within_3.5_Å_xyz": "Sn 0.41 -1.47 -0.16; Sn -1.35 0.95 -1.28; Zn 0.60 0.59 2.04; O 0.67 -1.52 2.05; O -1.27 -2.65 0.21; O -2.39 -0.78 -1.75; O 0.76 2.59 1.57; O -0.25 0.70 -3.05; O 0.35 -2.44 -1.98; O 2.37 -2.09 -0.09; O -0.66 2.84 -1.28; O -2.60 1.84 0.31; Zn -2.61 0.56 1.77; O -1.15 1.08 2.92; O 2.63 0.20 -2.02", "trapped_electrons'_Kohn–Sham_level_eV": {"r²SCAN": -1.05, "HSE06": -1.75, "DD-PBE0": -2.52, "HISS": -2.39, "HSE06, relaxed": -1.79}, "formation_energy_eV": {"r²SCAN": 4.15, "HSE06": 3.99, "DD-PBE0": 4.03, "HISS": 4.42, "HSE06, relaxed": 4.01}, "a_lower_form_one_hop_away": {"hop": "the vacancy moves", "barrier_in_r²SCAN_eV": 1.21, "formation_energy_eV": {"r²SCAN": 3.96, "HSE06": 3.77, "DD-PBE0": 3.81, "HISS": 4.15, "HSE06, relaxed": 3.77}}}], "level_(+2/0)_from_the_conduction_edge_eV": {"r²SCAN": -0.17, "HSE06": -0.35, "DD-PBE0": -0.7, "HISS": -0.7, "HSE06, relaxed": -0.39}, "that_level_with_the_lower_forms_one_hop_away_eV": {"r²SCAN": 0.75, "HSE06": 0.59, "DD-PBE0": 0.24, "HISS": 0.27, "HSE06, relaxed": 0.53}, "stable_charge_at_the_conduction_edge,_before_any_hop": {"r²SCAN": "0", "HSE06": "0", "DD-PBE0": "0", "HISS": "0", "HSE06, relaxed": "0"}, "those_methods_agree_on_it": true, "levels_with_every_charge_at_the_chosen_site_eV": {"(+2/+1)": {"r²SCAN": -0.04, "HSE06": -0.18, "DD-PBE0": -0.53, "HISS": -0.52, "HSE06, relaxed": -0.23}, "(+1/0)": {"r²SCAN": -0.29, "HSE06": -0.52, "DD-PBE0": -0.87, "HISS": -0.88, "HSE06, relaxed": -0.56}}, "correlation_energy_U_there,_the_second_electron's_level_less_the_first's_eV": {"r²SCAN": -0.25, "HSE06": -0.33, "DD-PBE0": -0.34, "HISS": -0.36, "HSE06, relaxed": -0.33}, "notes": ["At charge +1, in r²SCAN, the highest filled level lies over the conduction edge or within 0.6 eV of it, so in a larger cell the band may take its electrons.", "In r²SCAN, HSE06, DD-PBE0, HISS and relaxed HSE06, the other charge is the stable one after that hop."], "note_on_the_runs": "A run of rough relaxations has up to four, with the time of all and the steps of the longest.", "run_times": ["rough r²SCAN relaxations of a search, in our DFT code, 24 runs (154 to 155 atoms): 62 to 952 s each on 4 vCPUs (AMD EPYC, Intel Xeon).", "relaxations with a learned potential, and not DFT, 2 runs (154 atoms): 6 to 8 s each on one shared H100.", "r²SCAN relaxation and single point, in our DFT code, 4 runs (154 to 155 atoms): 291 to 699 s each on 8 vCPUs (Intel Xeon).", "single points in HSE06, DD-PBE0, HISS, with the search for lower states, in our DFT code, 4 runs (154 to 155 atoms): 37 to 124 s each on one H100.", "HSE06 relaxation and single point, in our DFT code, 4 runs (154 to 155 atoms): 23 to 53 s each on one H100.", "the molecule O₂ in each method, in our DFT code (2 atoms): 215 s on 8 vCPUs (AMD EPYC).", "r²SCAN force constants by finite differences, in our DFT code (155 atoms): 385 s on 8 vCPUs (AMD EPYC).", "single points in r²SCAN, HSE06, DD-PBE0, HISS, with the search for lower states, in our DFT code (155 atoms): 123 s on one H100.", "single points in HSE06, with the search for lower states, in our DFT code (155 atoms): 35 s on one H100."]}